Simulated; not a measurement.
{"formula": "K3VO3S", "space_group": "P2_1/m", "property": "point defect", "of": {"defect": "S vacancy"}, "method": {"name": "HSE06 supercell at one k-point, with the atoms held where r²SCAN left them after a search in PBEsol, and corrected for its size", "program": "VASP 6.6.1, with our DFT code for the band gap and the permittivities, and pydefect 0.10.1 for the correction", "known_error": "Seven anion vacancies' levels were 0.5 eV from measured ones on average."}, "notes": ["Charges from +2 to 0 were calculated, in a supercell of 64 atoms whose images lie 11.3 Å apart. There, at one mean-value k-point, away from Γ, VASP relaxed six defect structures with PBEsol, and then, with r²SCAN, the best at each charge that the defect held. A relaxation stops, often at its first step in the second functional, once it is predicted to gain under 4 meV more in the first or 8 meV in the second, and that gain is counted. One that runs out of steps may have up to 50 meV left. The size correction (after Kumagai and Oba) uses a static permittivity of 5.9 to 7.6 by axis.", "In such a compound of V, HSE06's gap may be too wide as well as too narrow, and the levels' depths err with it.", "The remaining notes are on the crystal's structure and ground state.", "In a chromate or an alkali metal's vanadate, the gap in r²SCAN can be too wide, as four were by 15 to 23% in our tests."], "caution": "Some of these results are doubtful; see the notes after them.", "values": {"host_band_gap_eV": 4.34, "stable_charges": [1, 0], "further_charges_may_be_stable": true, "transition_levels": [{"charges": "+1/0", "above_valence_band_eV": 2.61, "below_conduction_band_eV": 1.73}]}, "structure": {"cell": {"a": 6.595, "b": 5.872, "c": 8.77, "beta": 103.12}, "sites": [["K", "2e", 0.1865, 0.25, 0.0313], ["K", "2e", 0.2551, 0.25, 0.4996], ["K", "2e", 0.7194, 0.25, 0.223], ["V", "2e", 0.8019, 0.25, 0.709], ["O", "2e", 0.6891, 0.25, 0.5157], ["O", "4f", 0.0485, 0.5161, 0.2425], ["S", "2e", 0.5556, 0.25, 0.8475]], "relaxed_in": "r²SCAN", "starting_structure": "a calculated one from the Materials Project"}, "ground_state": {"method": "r²SCAN", "program": "our DFT code", "energy_above_hull_meV_per_atom": 0, "magnetic_order": "none"}, "notes_on_the_results": {"notes": ["VASP then ran HSE06 on three of the defect's structures and on the perfect cell, with the atoms held. Those are the states that were stable in r²SCAN or might become so, and the hybrid hasn't tested any other charge. The valence-band top is the perfect cell's highest level, moved by r²SCAN's step from its k-point to the true top, and the gap of 4.3 eV is HSE06's by our DFT code.", "As the Fermi level rises through the gap, the defect's charge goes from +1 to 0. (+1/0) lies 2.61 eV above the valence-band top and 1.73 eV below the conduction-band bottom. No negative state was found to be stable in the gap.", "Counting from the valence-band top, the study from r²SCAN's energies, in the same gap, has (+1/0) at 2.49 eV.", "At a charge of +1, with one unpaired electron and 81% of the atoms' spin on one V, its nearest V (at first 2.24 Å away) moves by under 0.05 Å on average. At a charge of 0, its nearest V (at first 2.24 Å away) moves about 0.05 Å outwards.", "No run was made at a negative charge, since the search stops where PBEsol shows no level of the defect's own for more electrons, so such a state isn't ruled out."]}, "run_times": {"this_property": ["Our DFT code, r²SCAN single point (16 atoms, 36 k-points): 10 s on 4 vCPUs (Intel Xeon).", "Our DFT code, HSE06 single point with band energies (16 atoms, 18 k-points, bands at 3 k-points): 74 s on 16 vCPUs (AMD EPYC).", "Our DFT code, r²SCAN single point with band energies (16 atoms, 75 k-points, bands at 4 k-points): 15 s on 4 vCPUs (Intel Xeon).", "Our DFT code, r²SCAN DFPT Γ-point phonons, permittivity and Born charges with their ground state (16 atoms, 36 k-points, further k-points of its own for the field's response): 24 s on 16 vCPUs (AMD EPYC).", "pydefect, finite-size charge corrections, 8 runs: 2 to 4 s each on 4 vCPUs, summing to 22 s.", "Its runs, timed or not, include those on the perfect crystal, and the semilocal search for the defect's structures."]}}